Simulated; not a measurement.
{"formula": "CaPd4AlSn2", "space_group": "R-3m", "property": "relaxed structure and formation energy", "method": {"name": "r²SCAN", "program": "dft", "known_error": "On alloys and other crystals with few anions or none in our tests, it missed measured formation enthalpies by 0.05 eV per atom and volumes by 1.5% on average. Its competing phases and elements may have used any of our builds. Put on one zero, their energies agreed within 0.13 meV per atom in nine of ten, but about one magnetic run in fifty ended in another state."}, "notes": ["A learned potential took the relaxation's first steps, and DFT finished it. No distortion of lower symmetry was looked for, except any that an order of spins or orbitals brings, so the crystal may be unstable against one.", "The values with spin–orbit coupling rest on a further run, with no atom moved. All the others leave it out.", "The hull is built from a list of measured and predicted phases of these elements, in the same method. Most of those were relaxed by a learned potential and then loosely by DFT, which in a few left the potential's cell as it was.", "In our tests the cohesive energies of 22 transition metals missed by 0.4 eV per atom on average, and a compound carries its elements' errors in proportion.", "The states at the Fermi level are averaged over about 0.1 eV.", "A label such as Pd1 counts that element's sites, in the structure's order.", "The formation energy is relative to fcc Ca, fcc Pd (ferromagnetic in r²SCAN, unlike the real metal; the moments lower that metal by about 10 meV per Pd atom), fcc Al and grey Sn.", "Our list of phases has no other structure of this formula, so none was compared.", "r²SCAN puts grey tin, the reference for Sn, about 0.1 eV per atom too far below white tin, the metal (against the real difference in Mehl et al., arXiv:2010.07168). So a metal's formation energy can be about 0.1 eV too high for each Sn atom, as our fit to measured intermetallics also finds, with a wide scatter. That changes its energy above the hull only where elemental Sn is a competing phase."], "values": {"formation_energy_eV_per_atom": -0.691, "energy_above_hull_meV_per_atom": 66, "cohesive_energy_eV_per_atom": 4.27, "band_gap_eV": 0.0, "states_at_fermi_level_per_eV_per_atom": 0.38, "unenhanced_sommerfeld_coefficient_mJ_per_K2_per_mol_of_atoms": 0.88, "density_g_per_cm3": 8.1, "volume_Å3_per_atom": 18.72, "magnetic_order": "none", "formation_energy_with_spin_orbit_eV_per_atom": -0.686, "band_gap_with_spin_orbit_eV": 0.0, "states_at_fermi_level_with_spin_orbit_per_eV_per_atom": 0.38, "dimensions_of_bonding": 3, "is_polar": false, "nearest_neighbours_Å": {"Pd–Al": 2.45, "Pd–Sn": 2.64, "Ca–Pd": 3.16}, "neighbours": {"Ca": "8 Pd (6 at 3.16 and 2 at 3.50 Å) and 6 Sn at 3.40 Å", "Pd1": "3 Al at 2.71 Å, 4 Sn (1 at 2.79 and 3 at 2.92 Å), 6 Pd (3 at 3.00 and 3 at 3.12 Å) and 1 Ca at 3.50 Å", "Pd2": "1 Al at 2.45 Å, 3 Sn at 2.64 Å, 3 Pd at 3.12 Å and 3 Ca at 3.16 Å", "Al": "8 Pd (2 at 2.45 and 6 at 2.71 Å) [cube]", "Sn": "7 Pd (3 at 2.64, 1 at 2.79 and 3 at 2.92 Å), 3 Al at 3.32 Å and 3 Ca at 3.40 Å"}, "lowest_mixture_of_other_formulas": [{"formula": "CaPd3Sn2", "space_group": "Pnma", "share_of_atoms": 0.75, "formation_energy_eV_per_atom": -0.701, "structure_is_by_analogy": true}, {"formula": "PdAl", "space_group": "P2_13", "share_of_atoms": 0.25, "formation_energy_eV_per_atom": -0.926, "structure_is_from": "the Materials Project"}], "energy_above_that_mixture_meV_per_atom": 66}, "structure": {"cell": {"a": 4.518, "c": 25.412}, "sites": [["Ca", "3a", 0, 0, 0], ["Pd", "6c", 0, 0, 0.1377], ["Pd", "6c", 0, 0, 0.4037], ["Al", "3b", 0, 0, 0.5], ["Sn", "6c", 0, 0, 0.2474]], "relaxed_in": "r²SCAN", "before_relaxation": {"source": "a calculated one from the Alexandria database", "space_group": "R-3m", "cell": {"a": 4.579, "c": 24.914}, "sites": [["Ca", "3a", 0, 0, 0], ["Pd", "6c", 0, 0, 0.1361], ["Pd", "6c", 0, 0, 0.4009], ["Al", "3b", 0, 0, 0.5], ["Sn", "6c", 0, 0, 0.2495]]}}, "notes_on_the_results": {"notes": ["No lower state came from starting with parallel or opposed spins."]}, "run_times": {"relaxation_and_ground_state": ["The learned potential PET-MAD, first guess at the structure, which DFT may not use (8 atoms): 15 s on 4 vCPUs (Intel Xeon).", "r²SCAN single point, 11 runs: from 5 s (8 atoms, 64 k-points, spin-polarised) to 24 s (16 atoms, 128 k-points, spin-polarised, light settings) on 4 vCPUs (AMD EPYC), summing to 2.8 min.", "r²SCAN relaxation (8 atoms, 256 k-points, 5 steps): 9 s on 4 vCPUs (AMD EPYC).", "r²SCAN relaxation (8 atoms, 722 k-points, 6 steps): 13 s on 16 vCPUs (Intel Xeon).", "r²SCAN single point with band energies (8 atoms, 392 k-points, bands at 156 k-points): 15 s on 16 vCPUs (Intel Xeon).", "r²SCAN single point with density of states (8 atoms, 196 k-points, 1,568-point k-mesh for the density of states): 22 s on 4 vCPUs (AMD EPYC).", "r²SCAN+SOC single point with density of states (8 atoms, 196 k-points, 1,568-point k-mesh for the density of states): 28 s on 16 vCPUs (Intel Xeon).", "Together these used 29 vCPU-minutes."]}}